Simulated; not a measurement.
{"fragment": "Mo(cyclo[C(CHCH3)CHCHCHCHCH])(PhEt)", "formula": "MoC16H19", "abbreviations": {"PhEt": "ethylbenzene, C8H10"}, "face": "Mo(110)", "about": "Part of a network of reactions for the thermal atomic layer deposition of Mo on itself. The slab was cut from the crystal at rev-vdW-DF2's lattice (a = 3.149 Å), and is 6.7 Å thick, with its lowest 50% of atoms held. In rev-vdW-DF2's tests of this slab with Cl, CO and an adatom, a finer k-mesh than the energies' moved an energy of adsorption by up to 0.03 eV (1.5%), a wider cell (where the site was the same) by 0.02 eV (0.8%), and more held layers by 0.02 eV (0.9%), where the percentages are of those energies' mean size. ", "method": "Plane-wave PAW DFT. rev-vdW-DF2 made the structures and vibrations, from starts that learned potentials proposed, and r²SCAN+rVV10, optB88-vdW and RPBE are single points on those structures. optB88-vdW is close kin to rev-vdW-DF2, so their agreement shows little, and RPBE has no dispersion, so it binds large fragments too weakly. A star marks what is adsorbed. Each fragment is alone in its cell on a clean face, where a film that grows is crowded and rough. Energies are electronic, with no zero-point energy unless they say so. The slab is Mo100, with its lowest 50 atoms held, in a cell of 1.75 nm² by 27.5 Å, with a dipole correction. Its k-mesh is 2×2 shifted for structures and 3×3 for energies, which are extrapolated from a Gaussian smearing of 0.2 eV. Each energy had a search for lower electronic states. rev-vdW-DF2's also tested for a magnet, and the other methods have spin only where it found one. Free molecules and solids were relaxed in rev-vdW-DF2 too, in cells and meshes of their own, and each method has one cutoff for them and the slab. Atoms count as bonded within 1.22 times the sum of their covalent radii plus 0.1 Å, and hollows of different stacking aren't told apart. Wavenumbers are with the slab held still, so by the reduced mass the stretch of a bond to one of its atoms is too low, by up to about half where that atom is much the lighter.", "search": "The learned potential PET-MAD relaxed 64 starts, which were made by docking it at random sites. It then tried 32 changes to the lowest. Another learned potential relaxed 96 more starts. DFT relaxed 6 of the proposed structures. Its state came from none of those searches' starts, but from a second search or a saddle's descent.", "known_errors": ["Against 9 binding energies of H, O and small molecules on Ru, Rh and Ir, derived from measurements, the mean absolute error was 0.33 eV (29% of the mean size) in rev-vdW-DF2, 0.49 (43%) in r²SCAN+rVV10, 0.33 (29%) in optB88-vdW and 0.29 (25%) in RPBE. In rev-vdW-DF2, all of them were too strong. RPBE's error is mostly that of NH₃ and two alkanes, which it binds too weakly or not at all. In rev-vdW-DF2, 7 differences between them of over 0.2 eV (0.61 on average) were 25% off, and 100% had the right sign. So rev-vdW-DF2 missed our pass mark (0.2 eV and 25%, with differences under 50% off and 85% right in sign). Trends between faces are barely tested. No measured case had a halogen, a precursor or a large ligand, or was on Mo or a compound.", "In all 26 whole reactions that were checked against tabulated enthalpies (of metal halides, carbonyls and RuO₄), all four methods put the way from the gaseous precursor to the film too far uphill, by a mean 1.6 to 1.9 eV a molecule (47% to 57% of the mean size). Their spread doesn't show this error, and how it's shared among the steps is unknown.", "A random 75 early fragments were searched again, about three times as hard and from another seed. In rev-vdW-DF2 that found a state over 0.1 eV lower (3% of a mean formation energy) in 6 of them, by at most 0.8 eV. The larger ones among them had had about 50 to 65 starts on PET-MAD, where later ones have 112."], "first_starts_that_became_something_else_on_PET-MAD": {"Mo(cyclo[C(CH2CH3)CHCCHCHCH])(cyclo[C(CHCH3)CHCHCHCHCH])* + H*": 2, "Mo(cyclo[C(CHCH3)CCHCHCHCH])(PhEt)* + H*": 2, "Mo([CH3][CH][C]1[CH][CH][CH]2[CH][CH]12)(PhEt)*": 1, "Mo(cyclo[CCH(CH3)CH(CH)CHCHCH])(PhEt)*": 1, "others": 8}, "formation_energy_eV": {"reaction": "Mo(solid) + 16 CH4(g) → Mo(cyclo[C(CHCH3)CHCHCHCHCH])(PhEt)* + 22.5 H2(g)", "rev-vdW-DF2": 11.32, "r²SCAN+rVV10": 12.92, "optB88-vdW": 11.62, "RPBE": 17.42, "range": "6.10 eV, 46% of their mean size (1.60 eV without RPBE)", "signs": "agree"}, "in_rev-vdW-DF2": {"bonded": "Mo to 4 Mo; C to 1 Mo (×8); C to 2 Mo (×4); C to 3 Mo (×2); H to 1 Mo", "bonds_to_the_slab_Å": {"Mo1–Mo(s)": [2.4, 2.47, 2.8, 2.9], "C9–Mo(s)": [2.14], "C10–Mo(s)": [2.43, 2.44], "C12–Mo(s)": [2.35], "C14–Mo(s)": [2.5], "C16–Mo(s)": [2.23], "C18–Mo(s)": [2.48, 2.55, 2.67], "C20–Mo(s)": [2.58], "H23–Mo(s)": [2.03], "C24–Mo(s)": [2.44, 2.49], "C26–Mo(s)": [2.17], "C27–Mo(s)": [2.46, 2.63], "C29–Mo(s)": [2.19], "C31–Mo(s)": [2.49, 2.6], "C33–Mo(s)": [2.23], "C35–Mo(s)": [2.5, 2.59, 2.69]}, "own_bonds_Å": {"C2–C6": 1.53, "C6–C9": 1.51, "C9–C10": 1.48, "Mo1–C12": 2.29, "C10–C12": 1.48, "C12–C14": 1.49, "C14–C16": 1.42, "C9–C18": 1.48, "C16–C18": 1.45, "C20–H23": 1.16, "C20–C24": 1.51, "C24–C26": 1.47, "C26–C27": 1.45, "Mo1–C29": 2.42, "C27–C29": 1.48, "Mo1–H30": 2.07, "C29–H30": 1.15, "C29–C31": 1.48, "C31–C33": 1.44, "C26–C35": 1.46, "C33–C35": 1.46}, "bader_charge_e": -2.44, "bader_charges_e": {"Mo1": 0.3, "C2": 0.02, "C6": 0.07, "C9": -0.18, "C10": -0.24, "C12": -0.32, "C14": -0.2, "C16": -0.16, "C18": -0.26, "C20": -0.04, "C24": -0.25, "C26": -0.14, "C27": -0.19, "C29": -0.29, "C31": -0.19, "C33": -0.17, "C35": -0.24}, "work_function_eV": {"clean": 4.84, "with_it": 3.71}, "d_band_centre_of_the_bonded_atoms_when_clean_eV": -0.2, "largest_move_of_a_slab_atom_Å": 0.16, "wavenumbers_cm-1": "72 77 81 96 119 129 137 153 172 192 200 212 214 222 231 235 244 253 275 283 299 321 351 359 423 444 471 506 512 522 543 548 567 639 644 663 666 705 714 757 773 817 821 833 834 842 857 863 880 895 918 920 934 941 960 972 1013 1027 1033 1040 1045 1059 1064 1093 1099 1112 1158 1188 1195 1219 1224 1235 1258 1274 1283 1301 1321 1324 1337 1346 1352 1357 1378 1385 1395 1401 1442 1448 1529 2244 2439 2575 2799 2836 2864 2916 2935 2948 2956 2980 2982 2991 2998 3005 3009 3022 3067 3077", "poses_and_their_eV_above_it_on_the_structures_mesh": [["Mo to 4 Mo; C to 1 Mo (×8); C to 2 Mo (×4); C to 3 Mo (×2); H to 1 Mo", 0.0], ["Mo to 4 Mo; C to 1 Mo (×7); C to 2 Mo", 0.67], ["Mo to 4 Mo; C to 1 Mo (×8); C to 3 Mo (×2); H to 1 Mo (×2); C to 2 Mo (×2)", 0.87], ["Mo to 4 Mo; C to 1 Mo (×5); C to 3 Mo (×2); H to 1 Mo; C to 2 Mo (×2)", 0.91], ["Mo to 4 Mo; C to 1 Mo (×6); C to 3 Mo; H to 1 Mo; C to 2 Mo (×4)", 1.01], ["Mo to 4 Mo; C to 1 Mo (×7); C to 3 Mo (×3); H to 1 Mo (×2); C to 2 Mo", 1.05]], "structure_Å": "Mo1 0.00 0.00 1.87; C2 3.22 -4.57 4.66; H3 2.25 -5.08 4.83; H4 3.97 -5.04 5.32; H5 3.10 -3.52 4.97; C6 3.64 -4.66 3.19; H7 3.78 -5.73 2.90; H8 4.62 -4.18 3.04; C9 2.62 -4.04 2.26; C10 2.53 -2.57 2.17; H11 3.40 -2.05 2.59; C12 1.24 -1.85 2.36; H13 1.31 -1.14 3.24; C14 0.01 -2.70 2.33; H15 -0.90 -2.28 2.77; C16 0.08 -4.12 2.36; H17 -0.75 -4.71 2.73; C18 1.34 -4.75 2.03; H19 1.38 -5.84 2.27; C20 -7.07 1.52 2.68; H21 -6.86 2.44 3.24; H22 -7.64 0.83 3.30; H23 -7.87 1.91 1.93; C24 -5.83 0.86 2.13; H25 -5.77 -0.20 2.42; C26 -4.52 1.53 2.25; C27 -3.32 0.72 2.19; H28 -3.41 -0.32 2.51; C29 -1.98 1.33 2.31; H30 -1.35 0.90 3.17; C31 -1.91 2.80 2.23; H32 -0.98 3.24 2.60; C33 -3.09 3.61 2.29; H34 -3.07 4.57 2.81; C35 -4.37 2.96 2.03; H36 -5.27 3.59 2.25; Mo(s) -1.78 1.28 0.13; Mo(s) -0.90 -1.36 0.03; Mo(s) 0.97 1.25 0.07; Mo(s) 1.88 -1.38 0.14; Mo(s) 2.80 -3.88 0.13; Mo(s) -0.01 -3.90 0.13; Mo(s) 0.98 -6.45 0.00; Mo(s) -7.22 1.27 0.11; Mo(s) -4.53 1.24 0.10; Mo(s) -2.70 3.81 0.10; Mo(s) -5.47 3.89 -0.01"}, "notes_on_the_results": {"doubts": ["It has a ring that lies on the slab, and holds its Mo by only one carbon, so it's well on the way to splitting."]}, "run_times": ["a search for a fragment's poses with the learned potential PET-MAD (136 atoms): 613 s on 16 vCPUs (AMD EPYC).", "relaxations with a learned potential, and not DFT (136 atoms): 33 s on one shared H100.", "rev-vdW-DF2 relaxation of a slab, 7 runs (100 to 136 atoms): 112 to 654 s each on 16 vCPUs (AMD EPYC).", "rev-vdW-DF2 single point on a slab, with a search for lower electronic states, 2 runs (100 atoms): 46 to 698 s each on 16 vCPUs (AMD EPYC).", "r²SCAN+rVV10 single point on a slab, with a search for lower electronic states, 2 runs (100 to 136 atoms): 326 to 342 s each on 16 vCPUs (AMD EPYC).", "optB88-vdW single point on a slab, with a search for lower electronic states, 2 runs (100 to 136 atoms): 82 to 248 s each on 16 vCPUs (AMD EPYC, Intel Xeon).", "RPBE single point on a slab, with a search for lower electronic states, 2 runs (100 to 136 atoms): 78 to 106 s each on 16 vCPUs (AMD EPYC).", "a run of the DFT code that needed more memory (136 atoms): 344 s on 16 vCPUs (AMD EPYC).", "rev-vdW-DF2 single point on a slab, with a search for lower electronic states (136 atoms): 920 s on 32 vCPUs (Intel Xeon).", "rev-vdW-DF2 force constants of an adsorbate by finite differences in the DFT code, 6 runs (136 atoms): 1,476 to 4,925 s each on 16 vCPUs (AMD EPYC, Intel Xeon)."]}